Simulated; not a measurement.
{"formula": "Mg5Au2Bi2", "space_group": "Cmce", "property": "orbital make-up of the electronic states", "method": {"name": "r²SCAN, with Löwdin's projections of the states", "program": "our DFT code", "known_error": "In our tests on 61 crystals, our DFT code and VASP agreed within 0.05 eV on a centre and 1 point on a share nine times in ten, but another choice of orbitals often changes a share by 10 to 60% of itself, and typically moves a centre by 0.1 eV, or by 0.3 for an early metal's d and 0.7 for a metal's p."}, "notes": ["Our DFT code projects the states on free atoms' orbitals, made orthogonal by Löwdin's method, and our own script averages over energy, so counts and shares are approximate.", "A shell's centre is the mean energy of the middle 80% of its filled states, over all its element's atoms, and its marks are the means around their 10% and 90% points. Its count includes its share of the bonds, so a formally empty shell has one too.", "Energies are from the Fermi level, and states are counted down to −12 eV, or −17 for Bi 6s and Bi 6p. A shell may have gaps between its marks, so its centre is a mean and needn't be a level. Weight in a distant band can pull a mark far out, and the centre too.", "Densities of states are of both spins, and are converged to about 5%, except beside narrow peaks and in dips. Those at the Fermi level are averaged over about 0.1 eV, so beside a steep edge they take in its tail.", "These states are calculated without spin–orbit coupling, which would split Au 5d and Bi 6p."], "caution": "Some of these results are doubtful; see the notes after them.", "values": {"filled_shells": {"Au 5d": {"electrons_per_atom": 9.8, "centre_eV": -5.23, "lower_mark_eV": -6.0, "upper_mark_eV": -4.3}, "Bi 6s": {"electrons_per_atom": 1.9, "centre_eV": -11.08, "lower_mark_eV": -11.7, "upper_mark_eV": -7.5}, "Bi 6p": {"electrons_per_atom": 4.4, "centre_eV": -2.5, "lower_mark_eV": -4.8, "upper_mark_eV": -0.7}}, "states_at_the_fermi_level_per_eV_per_atom": 0.32, "mean_states_per_eV_per_atom_in_ranges_from_the_fermi_level": {"−1.5 to 0 eV": 0.35, "−0.3 to 0 eV": 0.3, "0 to 0.3 eV": 0.4, "0 to 1.5 eV": 0.35}, "shares_at_the_fermi_level_percent": {"Bi 6p": 37, "Au 5d": 2, "Bi 6s": 1, "the rest": 60}, "states_at_the_fermi_level_per_eV_per_atom_of_its_element": {"Au 5d": 0.029, "Bi 6s": 0.015, "Bi 6p": 0.53}}, "structure": {"cell": {"a": 15.095, "b": 7.364, "c": 7.412}, "sites": [["Mg", "4a", 0, 0, 0], ["Mg", "16g", 0.1176, 0.1605, 0.3402], ["Au", "8f", 0, 0.1382, 0.6381], ["Bi", "8d", 0.2036, 0, 0]], "relaxed_in": "r²SCAN", "starting_structure": "a calculated one from the Alexandria database"}, "ground_state": {"method": "r²SCAN", "program": "our DFT code", "energy_above_hull_meV_per_atom": 68, "magnetic_order": "none"}, "notes_on_the_results": {"notes": ["Within 1.5 eV of the Fermi level the density of states, per eV and atom and averaged over about 0.1 eV, is highest (0.48) at +1.05 eV. Within 1.5 eV of the Fermi level it is lowest (0.27) at +1.30 eV.", "The rest of the states lies in shells that aren't named, such as most elements' outer s, or in no orbital, as between the atoms. At the Fermi level it is so large that the named shells are a poor description. Most metals' empty p shells aren't projected on, so their neighbours' counts and shares take in part of that weight."]}, "run_times": {"this_property": ["Our DFT code, r²SCAN single point with density of states (18 atoms, 180 k-points, 900-point k-mesh for the density of states): 74 s on 16 vCPUs (Intel Xeon)."]}}